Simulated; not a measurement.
{"formula": "Na2ZnGeO4", "space_group": "Pc", "property": "Raman spectrum", "method": {"name": "harmonic modes at Γ, from force constants, Born charges and Raman tensors by perturbation theory in r²SCAN, with Placzek's formula for a powder's areas at 532 nm and 300 K, off resonance", "program": "The DFT code, with our own scripts for the modes, their symmetries and their areas", "known_error": "In our tests on 40 insulators, half of 110 measured Raman lines were met within 1.4%, and nine in ten within 7%; the line of largest area was the one that is measured strongest in 8 of 10 crystals (whose spectra we took from memory), and no efficiency was set against a measured one."}, "notes": ["Strongest means of largest area. Widths aren't calculated, and a narrow line may stand taller.", "Only a few kinds of bond are examined in naming a mode's motion, so it may also stretch others.", "Stability away from Γ wasn't calculated.", "The remaining notes are on the crystal's structure and ground state.", "The gap in r²SCAN is typically 20 to 30% too narrow, by our tests."], "structure": {"cell": {"a": 5.314, "b": 5.573, "c": 8.9, "beta": 126.57}, "sites": [["Na", "2a", 0, 0.1793, 0], ["Na", "2a", 0.2526, 0.3197, 0.7552], ["Zn", "2a", 0.5157, 0.1864, 0.5054], ["Ge", "2a", 0.7675, 0.3157, 0.2527], ["O", "2a", 0.1222, 0.2939, 0.2784], ["O", "2a", 0.4788, 0.1544, 0.0501], ["O", "2a", 0.658, 0.3795, 0.7268], ["O", "2a", 0.8331, 0.206, 0.4584]], "relaxed_in": "r²SCAN", "starting_structure": "a measured one from the Crystallography Open Database"}, "values": {"lines_allowed_by_symmetry": 45, "strongest_line_cm-1": 766, "strongest_line_percent_of_area": 42, "strongest_line_efficiency_1e-9_per_cm_per_sr": 63, "total_efficiency_1e-9_per_cm_per_sr": 150, "lines": [{"frequency_cm-1": 99, "symmetry": "A″", "area_percent_of_strongest": "<1", "kinetic_energy_and_motion": "Zn 38%, O 28%, Ge 18%"}, {"frequency_cm-1": 101, "symmetry": "A′", "area_percent_of_strongest": 5, "kinetic_energy_and_motion": "Zn 38%, O 23%, Na 21%"}, {"frequency_cm-1": 109, "symmetry": "A″", "area_percent_of_strongest": "<1", "kinetic_energy_and_motion": "O 32%, Na 26%, Ge 22%"}, {"frequency_cm-1": 133, "symmetry": "A″", "area_percent_of_strongest": "<1", "kinetic_energy_and_motion": "Zn 36%, Ge 29%, O 21%"}, {"frequency_cm-1": 142, "symmetry": "A′", "area_percent_of_strongest": 11, "kinetic_energy_and_motion": "Na 46%, O 28%, Ge 20%"}, {"frequency_cm-1": 154, "symmetry": "A′", "area_percent_of_strongest": "<1", "kinetic_energy_and_motion": "Na 33%, Zn 31%, O 25%"}, {"frequency_cm-1": 157, "symmetry": "A″", "area_percent_of_strongest": 1, "kinetic_energy_and_motion": "Na 62%, O 18%"}, {"frequency_cm-1": 161, "symmetry": "A″", "area_percent_of_strongest": "<1", "kinetic_energy_and_motion": "Na 57%, Zn 26%"}, {"frequency_cm-1": 176, "symmetry": "A″", "area_percent_of_strongest": 2, "kinetic_energy_and_motion": "Na 36%, O 36%, Zn 27%"}, {"frequency_cm-1": 176, "symmetry": "A′", "area_percent_of_strongest": 1, "kinetic_energy_and_motion": "Zn 40%, Na 33%, O 21%"}, {"frequency_cm-1": 190, "symmetry": "A′", "area_percent_of_strongest": "<1", "kinetic_energy_and_motion": "Na 64%, Zn 27%"}, {"frequency_cm-1": 195, "symmetry": "A″", "area_percent_of_strongest": "<1", "kinetic_energy_and_motion": "Na 55%, Zn 24%, O 21%"}, {"frequency_cm-1": 204, "symmetry": "A′", "area_percent_of_strongest": "<1", "kinetic_energy_and_motion": "Na 86%"}, {"frequency_cm-1": 207, "symmetry": "A″", "area_percent_of_strongest": "<1", "kinetic_energy_and_motion": "Na 69%"}, {"frequency_cm-1": 212, "symmetry": "A′", "area_percent_of_strongest": 2, "kinetic_energy_and_motion": "Na 45%, Ge 21%, Zn 18%"}, {"frequency_cm-1": 229, "symmetry": "A″", "area_percent_of_strongest": "<1", "kinetic_energy_and_motion": "Na 36%, O 32%, Ge 25%"}, {"frequency_cm-1": 236, "symmetry": "A′", "area_percent_of_strongest": "<1", "kinetic_energy_and_motion": "Na 45%, O 23%, Zn 23%"}, {"frequency_cm-1": 242, "symmetry": "A′", "area_percent_of_strongest": 2, "kinetic_energy_and_motion": "O 45%, Na 38%"}, {"frequency_cm-1": 249, "symmetry": "A′", "area_percent_of_strongest": "<1", "kinetic_energy_and_motion": "Na 66%, Ge 21%"}, {"frequency_cm-1": 252, "symmetry": "A″", "area_percent_of_strongest": "<1", "kinetic_energy_and_motion": "Na 56%, Ge 20%"}, {"frequency_cm-1": 267, "symmetry": "A″", "area_percent_of_strongest": "<1", "kinetic_energy_and_motion": "Na 54%, O 21%"}, {"frequency_cm-1": 277, "symmetry": "A″", "area_percent_of_strongest": "<1", "kinetic_energy_and_motion": "Na 53%, O 29%"}, {"frequency_cm-1": 285, "symmetry": "A′", "area_percent_of_strongest": 1, "kinetic_energy_and_motion": "Na 41%, O 39%"}, {"frequency_cm-1": 301, "symmetry": "A″", "area_percent_of_strongest": "<1", "kinetic_energy_and_motion": "O 57%, Na 28%"}, {"frequency_cm-1": 301, "symmetry": "A′", "area_percent_of_strongest": 2, "kinetic_energy_and_motion": "O 58%, Na 22%"}, {"frequency_cm-1": 312, "symmetry": "A′", "area_percent_of_strongest": "<1", "kinetic_energy_and_motion": "O 81%"}, {"frequency_cm-1": 331, "symmetry": "A″", "area_percent_of_strongest": "<1", "kinetic_energy_and_motion": "O 84%"}, {"frequency_cm-1": 347, "symmetry": "A″", "area_percent_of_strongest": "<1", "kinetic_energy_and_motion": "O 73%, Ge 17%"}, {"frequency_cm-1": 358, "symmetry": "A′", "area_percent_of_strongest": 4, "kinetic_energy_and_motion": "O 75%, Ge 17%"}, {"frequency_cm-1": 386, "symmetry": "A″", "area_percent_of_strongest": 2, "kinetic_energy_and_motion": "O 83%"}, {"frequency_cm-1": 404, "symmetry": "A′", "area_percent_of_strongest": 35, "kinetic_energy_and_motion": "O 95%"}, {"frequency_cm-1": 436, "symmetry": "A′", "area_percent_of_strongest": 1, "kinetic_energy_and_motion": "O 78%"}, {"frequency_cm-1": 438, "symmetry": "A″", "area_percent_of_strongest": "<1", "kinetic_energy_and_motion": "O 82%, Ge 15%"}, {"frequency_cm-1": 449, "symmetry": "A′", "area_percent_of_strongest": 3, "kinetic_energy_and_motion": "O 86%"}, {"frequency_cm-1": 459, "symmetry": "A″", "area_percent_of_strongest": "<1", "kinetic_energy_and_motion": "O 87%"}, {"frequency_cm-1": 470, "symmetry": "A′", "area_percent_of_strongest": 2, "kinetic_energy_and_motion": "O 83%"}, {"frequency_cm-1": 510, "symmetry": "A″", "area_percent_of_strongest": "<1", "kinetic_energy_and_motion": "O 87%"}, {"frequency_cm-1": 699, "symmetry": "A′", "area_percent_of_strongest": 8, "kinetic_energy_and_motion": "O 84%, Ge 16%; stretches Ge–O"}, {"frequency_cm-1": 710, "symmetry": "A″", "area_percent_of_strongest": 9, "kinetic_energy_and_motion": "O 84%, Ge 16%; stretches Ge–O"}, {"frequency_cm-1": 711, "symmetry": "A′", "area_percent_of_strongest": 12, "kinetic_energy_and_motion": "O 85%; stretches Ge–O"}, {"frequency_cm-1": 722, "symmetry": "A′", "area_percent_of_strongest": 7, "kinetic_energy_and_motion": "O 85%; stretches Ge–O"}, {"frequency_cm-1": 722, "symmetry": "A″", "area_percent_of_strongest": 2, "kinetic_energy_and_motion": "O 85%, Ge 15%; stretches Ge–O"}, {"frequency_cm-1": 757, "symmetry": "A″", "area_percent_of_strongest": 2, "kinetic_energy_and_motion": "O 95%; stretches Ge–O"}, {"frequency_cm-1": 766, "symmetry": "A′", "area_percent_of_strongest": 100, "kinetic_energy_and_motion": "O 100%; stretches Ge–O"}, {"frequency_cm-1": 776, "symmetry": "A″", "area_percent_of_strongest": 15, "kinetic_energy_and_motion": "O 87%; stretches Ge–O"}], "optical_modes_by_where_symmetry_allows_them": {"Raman and infrared": "22A′ + 23A″"}, "mean_electronic_permittivity": 2.88}, "ground_state": {"method": "r²SCAN", "program": "dft", "energy_above_hull_meV_per_atom": 0, "magnetic_order": "none"}, "notes_on_the_results": {"notes": ["In the vibration at 766 cm⁻¹, with the largest move of an atom taken as 0.1 Å, the first-order changes of length include +0.07 to +0.10 Å for Ge–O (1.76 to 1.77 Å long), −0.07 to −0.05 Å for Zn–O (1.94 to 1.97 Å long, and changing most at 1.97) and −0.04 to −0.01 Å for Na–O (2.25 to 2.34 Å long, and changing most at 2.31).", "For the three strongest lines, the sites with at least 15% of the kinetic energy are: O4 (36%), O1 (25%), O3 (19%) and O2 (19%) in the A′ line at 766 cm⁻¹; O4 (58%) and O2 (22%) in the A′ line at 404 cm⁻¹; O4 (53%) and O1 (27%) in the A″ line at 776 cm⁻¹. An element's sites are numbered in the structure's order.", "Polar modes are given at their transverse frequencies, with only the Raman area that is scattered within about 15 cm⁻¹ of those. Their longitudinal and oblique waves scatter at other frequencies, up to 796 cm⁻¹, and are left out of the lines, the total and the shares."]}, "run_times": {"this_property": ["r²SCAN DFPT Γ-point phonons, permittivity and Born charges with their ground state (16 atoms, 48 k-points, further k-points of its own for the field's response): 1.8 min on 4 vCPUs (AMD EPYC 9R45).", "r²SCAN DFPT Raman tensors and χ⁽²⁾ with their ground state (16 atoms, 18 k-points, 90-point k-mesh for the density and further k-points of its own for the field's response): 94 s on 16 vCPUs (AMD EPYC).", "Together these used 32 vCPU-minutes."]}}